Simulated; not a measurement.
{"formula": "WCrMnGa", "space_group": "F-43m", "property": "orbital make-up of the electronic states", "method": {"name": "r²SCAN, with Löwdin's projections of the states", "program": "our DFT code", "known_error": "In our tests on 61 crystals, our DFT code and VASP agreed within 0.05 eV on a centre and 1 point on a share nine times in ten, but another choice of orbitals often changes a share by 10 to 60% of itself, and typically moves a centre by 0.1 eV, or by 0.3 for an early metal's d and 0.7 for a metal's p."}, "notes": ["Our DFT code projects the states on free atoms' orbitals, made orthogonal by Löwdin's method, and our own script averages over energy, so counts and shares are approximate.", "A shell's centre is the mean energy of the middle 80% of its filled states, over all its element's atoms, and its marks are the means around their 10% and 90% points. Its count includes its share of the bonds, so a formally empty shell has one too.", "Energies are from the Fermi level, and states are counted down to −12 eV, or −17 for W 5d, Cr 3d, Ga 4s and Ga 4p. A shell may have gaps between its marks, so its centre is a mean and needn't be a level. Weight in a distant band can pull a mark far out, and the centre too.", "Densities of states are of both spins, and are converged to about 5%, except beside narrow peaks and in dips. Those at the Fermi level are averaged over about 0.1 eV, so beside a steep edge they take in its tail.", "The rest of the states lies in shells that aren't named, such as most elements' outer s, or in no orbital, as between the atoms. Most metals' empty p shells aren't projected on, so their neighbours' counts and shares take in part of that weight.", "These states are calculated without spin–orbit coupling, which would split W 5d.", "The remaining notes are on the crystal's structure and ground state.", "r²SCAN puts the magnetic metals Cr, Fe and Co too low in energy beside many of their compounds, so one that has been made can seem unstable, most of all where that element is among its competing phases.", "r²SCAN can give a metal moments that are too large, or that the real one lacks, and can choose the wrong order."], "values": {"filled_shells": {"W 5d": {"electrons_per_atom": 4.9, "centre_eV": -3.37, "lower_mark_eV": -5.7, "upper_mark_eV": -2.0}, "Cr 3d": {"electrons_per_atom": 5.3, "centre_eV": -2.39, "lower_mark_eV": -4.8, "upper_mark_eV": -0.8}, "Mn 3d": {"electrons_per_atom": 5.9, "centre_eV": -2.36, "lower_mark_eV": -4.4, "upper_mark_eV": -0.8}, "Ga 4s": {"electrons_per_atom": 1.1, "centre_eV": -8.2, "lower_mark_eV": -9.7, "upper_mark_eV": -3.8}, "Ga 4p": {"electrons_per_atom": 2.6, "centre_eV": -4.12, "lower_mark_eV": -6.5, "upper_mark_eV": -1.8}}, "states_at_the_fermi_level_per_eV_per_atom": 0.77, "mean_states_per_eV_per_atom_in_ranges_from_the_fermi_level": {"−1.5 to 0 eV": 0.62, "−0.3 to 0 eV": 0.6, "0 to 0.3 eV": 0.55, "0 to 1.5 eV": 0.98}, "shares_at_the_fermi_level_percent": {"Cr 3d": 47, "Mn 3d": 36, "W 5d": 7, "Ga 4p": 2, "Ga 4s": 2, "the rest": 6}, "states_at_the_fermi_level_per_eV_per_atom_of_its_element": {"W 5d": 0.22, "Cr 3d": 1.44, "Mn 3d": 1.1, "Ga 4s": 0.055, "Ga 4p": 0.07}}, "structure": {"cell": {"a": 5.934}, "sites": [["W", "4a", 0, 0, 0], ["Cr", "4c", 0.25, 0.25, 0.25], ["Mn", "4d", 0.75, 0.75, 0.75], ["Ga", "4b", 0.5, 0.5, 0.5]], "relaxed_in": "r²SCAN", "starting_structure": "a calculated one from the Open Quantum Materials Database"}, "ground_state": {"method": "r²SCAN", "program": "our DFT code", "energy_above_hull_meV_per_atom": 207, "magnetic_order": "ferrimagnetic"}, "notes_on_the_results": {"notes": ["Within 1.5 eV of the Fermi level the density of states, per eV and atom and averaged over about 0.1 eV, is highest (1.61) at +0.75 eV. It stays above half of that from +0.53 to +1.13 eV. Within 1.5 eV of the Fermi level it is lowest (0.13) at −0.65 eV."]}, "run_times": {"this_property": ["Our DFT code, r²SCAN single point with density of states (4 atoms, 10×10×10 k-mesh, 19×19×19 k-mesh for the density of states, spin-polarised): 49 s on 4 vCPUs (Intel Xeon)."]}}